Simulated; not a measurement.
{"formula": "Cu3Cr4Te8", "space_group": "Imm2", "property": "magnetic ground state among collinear orders", "method": {"name": "r²SCAN", "program": "dft", "known_error": "On metals of V to Ni other than oxides and halides in our tests, it told rightly whether a magnet has a net moment or is an antiferromagnet in 82 of 96, made strong magnets' net moments 14% too large on average, and gave moments to 13 of 22 that have no magnetic order. Its competing phases and elements may have used any of our builds. Put on one zero, their energies agreed within 0.13 meV per atom in nine of ten, but about one magnetic run in fifty ended in another state."}, "notes": ["The moments are spins alone, and a site's is that within a sphere whose radius is about 0.4 of its atom's shortest bond.", "A label such as Cu1 counts that element's sites, in the structure's order.", "The values with spin–orbit coupling rest on a further run, with no atom moved and the spins started along c. All the others leave it out.", "The polarisation is averaged over about 0.1 eV.", "Moments that are too large can reverse the polarisation's sign, as they do in iron.", "In our tests r²SCAN made most magnetic metals' net moments too large, a few by over half. A weak moment can be several times too large, and even a large one may not be real."], "caution": "Some of these results are doubtful; see the notes after them.", "structure": {"cell": {"a": 8.043, "b": 8.063, "c": 11.248}, "sites": [["Cu", "2a", 0, 0, 0], ["Cu", "2a", 0, 0, 0.2275], ["Cu", "2b", 0, 0.5, 0.2521], ["Cr", "4c", 0.2562, 0, 0.3801], ["Cr", "4d", 0, 0.241, 0.6296], ["Te", "4c", 0.2367, 0, 0.622], ["Te", "4c", 0.277, 0, 0.1232], ["Te", "4d", 0, 0.2392, 0.3833], ["Te", "4d", 0, 0.2646, 0.8714]], "relaxed_in": "r²SCAN", "starting_structure": "a calculated one from the Materials Project"}, "values": {"magnetic_order": "ferromagnetic", "kind_of_order_is_decided_in_this_method": true, "net_moment_μB_per_formula_unit": 11.42, "magnetisation_T": 0.36, "site_moments_μB": {"Cu1": -0.09, "Cu2": -0.03, "Cu3": -0.1, "Cr1": 3.15, "Cr2": 3.13, "Te1": -0.16, "Te2": -0.12, "Te3": -0.13, "Te4": -0.16}, "spin_polarisation_at_fermi_level_percent": 37, "with_spin_orbit": {"sizes_of_spin_moments_μB": {"Cr": 3.15}, "net_spin_moment_μB_per_formula_unit": 11.72}, "without_it_on_the_same_k_points": {"sizes_of_spin_moments_μB": {"Cr": 3.14}, "net_spin_moment_μB_per_formula_unit": 11.6}, "list_of_orders": [{"order": "parallel spins", "energy_meV_per_magnetic_atom": 0}, {"order": "spins opposed in none of the Cr2–Cr2 pairs at 3.89 Å, none of the Cr1–Cr1 pairs at 3.92 Å, half of the Cr1–Cr2 pairs at 3.99 Å and none at 4.02 Å", "energy_meV_per_magnetic_atom": 19.0}, {"order": "spins opposed in none of the Cr2–Cr2 pairs at 3.89 Å, all of the Cr1–Cr1 pairs at 3.92 Å, none of the Cr1–Cr2 pairs at 3.99 Å and half at 4.02 Å", "energy_meV_per_magnetic_atom": 28}, {"order": "spins opposed in all of the Cr2–Cr2 pairs at 3.89 Å, none of the Cr1–Cr1 pairs at 3.92 Å, half of the Cr1–Cr2 pairs at 3.99 Å and none at 4.02 Å", "energy_meV_per_magnetic_atom": 31}]}, "ground_state": {"method": "r²SCAN", "program": "dft", "energy_above_hull_meV_per_atom": 12}, "notes_on_the_results": {"notes": ["By their coarse meshes of k-points, the list's energies can be several meV off.", "This is the lowest state found from 11 collinear starts. The list's distances and energies, per Cr, are from rougher runs with fewer k-points, on the structure relaxed from parallel spins. With the two compared states relaxed and with the full k-points, the best other state lies 18.6 meV per Cr higher. The list leaves out further states, from +29 up."]}}